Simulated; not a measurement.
{"formula": "La3Al5", "space_group": "Cmcm", "property": "electric field gradients and quadrupole couplings", "method": {"name": "r²SCAN", "program": "dft", "known_error": "In our tests on 74 crystals, 83 quadrupole couplings of various elements lay typically 10% from the measured ones, and within 25% four times in five, though small ones can be far off."}, "notes": ["The gradients are for atoms at rest. Vzz is the tensor's principal value of largest size. A coupling is the size of eQVzz/h, for the isotope's tabulated quadrupole moment Q (Stone, IAEA, INDC(NDS)-0833, 2021). A site's number counts its element's sites in the structure's order."], "caution": "Some of these results are doubtful; see the notes after them.", "structure": {"cell": {"a": 10.304, "b": 8.303, "c": 9.808}, "sites": [["La", "4c", 0, 0.1398, 0.25], ["La", "8e", 0.2902, 0, 0], ["Al", "4c", 0, 0.5317, 0.25], ["Al", "8f", 0, 0.2092, 0.5813], ["Al", "8g", 0.2012, 0.7656, 0.25]], "relaxed_in": "r²SCAN", "starting_structure": "a guess, made by putting other elements into another crystal's structure, and relaxing or resizing it with learned potentials"}, "values": {"sites": {"La1": {"Vzz_1e21_V_per_m2": 7.52, "asymmetry": 0.53, "isotope": "139La", "quadrupole_coupling_size_MHz": 37.4, "highest_NQR_line_MHz": 7.79}, "La2": {"Vzz_1e21_V_per_m2": -2.27, "asymmetry": 0.94, "isotope": "139La", "quadrupole_coupling_size_MHz": 11.3, "highest_NQR_line_MHz": 2.19}, "Al1": {"Vzz_1e21_V_per_m2": 0.96, "asymmetry": 0.85, "Vzz_axis": "along a", "isotope": "27Al", "quadrupole_coupling_size_MHz": 3.41, "highest_NQR_line_MHz": 0.923}, "Al2": {"Vzz_1e21_V_per_m2": 1.4, "asymmetry": 0.96, "Vzz_axis": "at 57° to its shortest bond (to Al)", "isotope": "27Al", "quadrupole_coupling_size_MHz": 4.96, "highest_NQR_line_MHz": 1.32}, "Al3": {"Vzz_1e21_V_per_m2": 1.05, "asymmetry": 0.44, "Vzz_axis": "at 82° to its shortest bond (to Al)", "isotope": "27Al", "quadrupole_coupling_size_MHz": 3.71, "highest_NQR_line_MHz": 1.07}}}, "ground_state": {"method": "r²SCAN", "program": "dft", "energy_above_hull_meV_per_atom": 71, "magnetic_order": "none"}, "notes_on_the_results": {"notes": ["By Löwdin's projections, Al1's p orbital along the axis of Vzz holds 0.67 electrons, and the two across it 0.73 each on average; Al2's p orbital along the axis of Vzz holds 0.68 electrons, and the two across it 0.75 each on average; Al3's p orbital along the axis of Vzz holds 0.71 electrons, and the two across it 0.76 each on average. These counts move charge from anions to cations, so they compare only between sites with like neighbours, and to about 0.03 electron. In our tests an imbalance of under 0.2 electron followed the gradient poorly.", "At La1 and La2, a coarser mesh of k-points may change the gradient by up to a quarter, or by 0.04 × 10²¹ V/m² where it is small.", "Where the asymmetry is near 1, Vzz's sign and axis say little."]}, "run_times": {"this_property": ["r²SCAN single point with electric field gradients, 2 runs (16 atoms): 9 s (240 k-points) and 14 s (500 k-points) on 16 vCPUs (AMD EPYC).", "r²SCAN single point (16 atoms, 240 k-points): 14 s on 16 vCPUs (AMD EPYC).", "Together these used 9.9 vCPU-minutes."]}}